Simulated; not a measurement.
{"formula": "SrScSi4N7", "space_group": "P6_3mc", "property": "electronic permittivity and Born charges", "method": {"name": "HSE06 perturbation theory, with the ions held, on the structure from r²SCAN", "program": "dft", "known_error": "In our tests of HSE06 on 19 crystals without moments, the electronic permittivity was typically 2% from the measured one, and at worst 35% too low."}, "notes": ["Those differ slightly, which adds to the error of any difference between the runs, and can by itself fail a check.", "The indices and the reflectance, at normal incidence, hold well below the gap and above the vibrations, and the polarisability is by Clausius and Mossotti's relation. A single permittivity is a mean over directions, and the single index and the reflectance follow from the mean electronic permittivity. The principal indices are listed lowest first, and the birefringence is their spread.", "Tensors have x along a and y in the plane of a and b, and a Born tensor is that of the atom at its site's listed position, with a row for each direction of the field. An element's sites are numbered in the structure's order.", "The structure's stability wasn't tested in HSE06.", "The remaining notes are on the crystal's structure and ground state.", "The gap in r²SCAN is typically 20 to 30% too narrow, by our tests."], "caution": "Some of these results are doubtful; see the notes after them.", "values": {"electronic_permittivity": 4.69, "refractive_index": 2.17, "principal_refractive_indices": [2.166, 2.166, 2.168], "birefringence": 0.002, "reflectance_below_the_gap": 0.136, "electronic_polarisability_Å3_per_formula_unit": 19.1, "electronic_permittivity_tensor": [[4.69, 0, 0], [0, 4.69, 0], [0, 0, 4.7]], "born_charges_e": [{"site": "Sr", "mean": 2.56, "tensor": [[2.56, 0, 0], [0, 2.56, 0], [0, 0, 2.55]]}, {"site": "Sc", "mean": 3.97, "tensor": [[3.94, 0, 0], [0, 3.94, 0], [0, 0, 4.05]]}, {"site": "Si1", "mean": 3.3, "tensor": [[3.25, 0, 0], [0, 3.25, 0], [0, 0, 3.39]]}, {"site": "Si2", "mean": 3.18, "tensor": [[3.26, -0.06, 0.2], [-0.06, 3.19, -0.12], [0.28, -0.16, 3.1]]}, {"site": "N1", "mean": -2.65, "tensor": [[-2.52, 0, 0], [0, -2.52, 0], [0, 0, -2.89]]}, {"site": "N2", "mean": -2.81, "tensor": [[-2.96, 0.5, -0.1], [0.5, -2.38, 0.06], [0.02, -0.01, -3.09]]}, {"site": "N3", "mean": -2.77, "tensor": [[-2.92, -0.08, -0.44], [-0.08, -3.01, 0.25], [-0.4, 0.23, -2.37]]}]}, "structure": {"cell": {"a": 5.898, "c": 9.603}, "sites": [["Sr", "2b", "1/3", "2/3", 0], ["Sc", "2b", "1/3", "2/3", 0.3727], ["Si", "2a", 0, 0, 0.4463], ["Si", "6c", 0.1737, 0.8263, 0.6826], ["N", "2a", 0, 0, 0.2546], ["N", "6c", 0.1572, 0.8428, 0.5051], ["N", "6c", 0.4921, 0.5079, 0.7393]], "relaxed_in": "r²SCAN", "starting_structure": "a calculated one from the Materials Cloud three-dimensional crystals database, as copied in the data set Massive Atomic Diversity"}, "ground_state": {"method": "r²SCAN", "program": "dft", "energy_above_hull_meV_per_atom": 0, "magnetic_order": "none"}, "notes_on_the_results": {"notes": ["The field's k-mesh was a little too coarse. So HSE06's response is corrected by two thirds of the change that r²SCAN shows from that mesh to a converged one, since HSE06's electronic permittivity changed by about that share in our tests. Uncorrected, the mean electronic permittivity is 4.67."]}, "run_times": {"this_property": ["HSE06 single point (26 atoms, 18 k-points): 21 s on 16 vCPUs (AMD EPYC).", "HSE06 DFPT permittivity and Born charges with their ground state (26 atoms, 18 k-points): 11 min on 16 vCPUs (Intel Xeon).", "r²SCAN DFPT permittivity and Born charges with their ground state (26 atoms, 18 k-points): 30 s on 16 vCPUs (AMD EPYC).", "r²SCAN DFPT permittivity and Born charges with their ground state (26 atoms, 48 k-points, 48-point k-mesh for the density and further k-points of its own for the field's response): 22 s on 16 vCPUs (AMD EPYC).", "Together these used 3.3 vCPU-hours."]}}